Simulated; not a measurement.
{"material": "amorphous Hf₄₅Mg₃₉Zr₁₆ oxynitride with 7% N", "family": "amorphous high-κ oxides", "design": {"base": "Hf", "second": "Mg", "second_percent": 39, "third": "Zr", "third_percent": 16, "fourth": null, "fourth_percent": 0, "nitrogen": 7}, "nominal_atomic_percent": {"Hf": 17.61, "Mg": 15.26, "N": 4.26, "O": 56.61, "Zr": 6.26}, "method": "One cell of this glass, which learned potentials quenched from the melt and DFT then relaxed. One cell's values scatter about the glass's. Springs kept the hot anions from pairing. So fast a quench leaves more disorder than a real glass has, and the composition may really crystallise or unmix. VASP then calculated the cells in r²SCAN+rVV10 at one k-point, without spin. A learned potential proposes how the ions follow a strain or a field, and directions in which it slides are pinned. That can leave one cell's modulus a fifth too high. The moduli are Voigt's averages, an upper bound. Neighbours are counted within 1.32 times the cation's usual distance to its three nearest anions, and their means are over the cations. The mean bond length averages each kind of bond's median. The formation energy is from the elements' crystals and molecules, with no correction. The electrons' responses are plain r²SCAN's. The spectrum is of independent electrons on a finer mesh, with the empty bands raised by HSE06's shift. Tauc's line is fitted where α is 30,000 to 200,000 per cm, and no gap is given where it ends well below the cells' lowest transitions. The index is at 633 nm, from ε∞ in a finite field, with that spectrum's dispersion.", "check_against_measurements": {"summary": "Against measurements on dense films and bulk glasses of oxides and oxynitrides, this method's mean error, and its root-mean-square error in a change, were: density 1% low and 5% (45 cases); Young's modulus 18% low and 21% (29 cases); index 1% high and 3% (34 cases); dielectric constant κ 3% low and 37% (76 cases); Tauc gap 13% low and 23% (31 cases, and 1 with no value). Over amorphous materials of all sorts, they were 1% high and 2% for 50 bond lengths, and 1% high and 13% for 53 coordination numbers. No formation energy or thermal conductivity was compared.", "properties": {"density": {"bar": "met", "least_change_taken_as_resolved": "12%"}, "Young's modulus": {"bar": "missed, with an error in a change of 21% (23% among films), against a bar of 11% and 64% for predicting no change", "least_change_taken_as_resolved": "26%"}, "refractive index": {"bar": "missed, with an error in a change of 4.1% among films, against a bar of 3.5% and 19% for predicting no change", "least_change_taken_as_resolved": "7%"}, "dielectric constant κ": {"bar": "missed, with an error in a change of 37% (45% among films), against a bar of 15% and 90% for predicting no change", "least_change_taken_as_resolved": "57%"}, "Tauc gap": {"bar": "missed, with an error in a change of 23%, against a bar of 9% and 39% for predicting no change", "least_change_taken_as_resolved": "26%"}, "mean bond length": {"bar": "missed, with an error in a change of 2.7% among films, against a bar of 2% and 22% for predicting no change", "least_change_taken_as_resolved": "4%"}, "mean coordination number": {"bar": "missed, with an error in a change of 13% (15% among films), against a bar of 10% and 69% for predicting no change", "least_change_taken_as_resolved": "17%"}}}, "atoms_in_the_cell": {"Hf": 17, "Mg": 15, "N": 4, "O": 55, "Zr": 6}, "density_g_per_cm3": 6.77, "youngs_modulus_gpa": 139.941, "mean_coordination": 5.658, "mean_bond_length_angstrom": 2.081, "formation_energy_ev_per_atom": -3.32, "static_dielectric_constant": 17.336, "refractive_index": 2.003, "tauc_gap_ev": 4.66, "bulk_modulus_gpa": 121.545, "shear_modulus_gpa": 53.49, "electronic_dielectric_constant": 3.888, "hse06_gap_between_levels_at_gamma_ev": 4.865, "failures": [], "structure_from_the_learned_potential": {"cubic_cell_side_angstrom": 10.666, "positions_angstrom": {"Hf": [[2.228, 2.816, 5.806], [0.071, 4.401, 0.587], [3.959, 8.795, 4.872], [4.077, 5.895, 6.341], [8.099, 9.675, 8.9], [6.06, 6.247, 3.315], [1.707, 5.814, 4.153], [9.657, 8.666, 3.661], [4.564, 3.351, 8.384], [0.572, 10.329, 0.684], [9.102, 5.66, 3.524], [5.148, 6.384, 9.384], [3.199, 8.433, 1.716], [2.698, 0.3, 8.274], [10.547, 0.415, 6.212], [10.005, 2.831, 4.329], [8.148, 6.944, 0.712]], "Mg": [[6.209, 4.348, 0.928], [4.509, 3.192, 3.502], [9.606, 6.982, 8.569], [5.518, 9.103, 10.499], [7.759, 1.548, 7.351], [6.097, 9.475, 2.622], [3.466, 5.423, 1.167], [1.112, 4.946, 7.722], [8.096, 4.584, 9.087], [5.115, 9.139, 7.658], [5.382, 1.101, 0.612], [2.237, 0.685, 3.542], [2.206, 8.091, 8.948], [6.883, 3.822, 5.696], [0.942, 7.994, 6.336]], "N": [[8.879, 1.499, 5.51], [0.897, 1.579, 4.773], [7.58, 5.444, 2.196], [2.688, 7.139, 5.382]], "O": [[8.673, 2.845, 8.522], [7.842, 7.038, 4.512], [1.502, 0.93, 9.877], [10.602, 4.445, 2.799], [5.352, 7.741, 6.17], [0.001, 9.353, 5.262], [3.757, 10.091, 6.444], [9.898, 2.673, 0.435], [4.146, 7.172, 0.334], [1.015, 1.756, 7.407], [4.863, 7.888, 3.22], [5.781, 5.375, 5.124], [6.456, 10.648, 7.246], [4.924, 4.875, 2.382], [6.851, 10.653, 10.175], [8.99, 8.257, 9.967], [7.942, 9.601, 3.801], [0.743, 4.253, 5.62], [4.05, 1.802, 9.696], [0.772, 6.858, 7.978], [9.559, 7.251, 2.156], [4.199, 2.256, 1.753], [2.684, 9.449, 3.448], [2.382, 6.574, 2.429], [4.432, 4.521, 10.139], [9.541, 5.627, 10.242], [6.291, 8.112, 8.896], [6.895, 5.666, 10.231], [9.531, 0.281, 10.368], [10.623, 6.834, 4.522], [6.731, 8.152, 1.28], [1.351, 9.615, 7.668], [6.771, 0.634, 2.071], [3.547, 1.793, 4.589], [8.603, 4.248, 4.855], [8.875, 1.969, 2.809], [3.834, 9.595, 9.121], [6.139, 2.347, 4.538], [8.562, 8.405, 7.272], [6.844, 2.688, 0.22], [10.379, 9.92, 2.367], [0.715, 3.801, 9.314], [8.32, 5.745, 7.534], [5.544, 5.173, 7.765], [3.205, 4.442, 4.72], [9.324, 0.356, 7.911], [1.677, 0.999, 1.715], [4.505, 9.902, 1.276], [6.077, 2.675, 7.151], [5.484, 10.322, 4.443], [2.029, 4.131, 0.988], [3.596, 1.864, 7.185], [1.734, 8.756, 0.295], [3.651, 6.952, 8.121], [3.026, 4.32, 7.363]], "Zr": [[7.349, 7.094, 6.493], [7.547, 0.904, 3.991], [10.364, 1.99, 9.064], [8.173, 1.428, 0.856], [5.094, 1.034, 5.929], [2.705, 2.293, 0.535]]}}, "structure_relaxed_by_dft": {"cubic_cell_side_angstrom": 10.619, "positions_angstrom": {"Hf": [[2.237, 2.798, 5.806], [0.071, 4.411, 0.598], [3.906, 8.771, 4.869], [4.092, 5.865, 6.271], [7.991, 9.651, 8.83], [6.113, 6.31, 3.149], [1.703, 5.75, 4.13], [9.572, 8.593, 3.642], [4.562, 3.341, 8.365], [0.53, 10.265, 0.682], [9.109, 5.589, 3.506], [5.126, 6.36, 9.328], [3.143, 8.377, 1.745], [2.688, 0.324, 8.247], [10.537, 0.364, 6.219], [9.985, 2.783, 4.323], [8.17, 6.883, 0.694]], "Mg": [[6.202, 4.308, 0.897], [4.52, 3.203, 3.481], [9.539, 6.99, 8.49], [5.397, 9.04, 10.458], [7.759, 1.571, 7.301], [6.031, 9.45, 2.645], [3.471, 5.399, 1.145], [1.122, 4.932, 7.703], [8.065, 4.595, 8.998], [5.054, 9.078, 7.644], [5.332, 1.073, 0.626], [2.255, 0.703, 3.516], [2.174, 8.06, 8.879], [6.858, 3.857, 5.663], [0.911, 7.917, 6.266]], "N": [[8.861, 1.465, 5.498], [0.917, 1.537, 4.78], [7.637, 5.322, 2.133], [2.666, 7.1, 5.37]], "O": [[8.674, 2.881, 8.437], [7.865, 7.04, 4.395], [1.469, 0.901, 9.843], [0.017, 4.395, 2.824], [5.321, 7.743, 6.149], [10.601, 9.292, 5.208], [3.734, 10.074, 6.451], [9.817, 2.703, 0.434], [4.158, 7.175, 0.334], [1.039, 1.76, 7.395], [4.765, 7.861, 3.237], [5.83, 5.456, 5.054], [6.441, 10.592, 7.273], [4.941, 4.889, 2.351], [6.78, 10.545, 10.189], [8.91, 8.239, 9.913], [7.864, 9.552, 3.789], [0.77, 4.237, 5.601], [4.006, 1.776, 9.654], [0.762, 6.836, 7.938], [9.593, 7.173, 2.117], [4.16, 2.251, 1.758], [2.61, 9.409, 3.453], [2.362, 6.527, 2.4], [4.42, 4.509, 10.098], [9.52, 5.616, 10.138], [6.244, 8.096, 8.898], [6.88, 5.646, 10.165], [9.465, 0.301, 10.323], [10.594, 6.789, 4.513], [6.689, 7.914, 1.525], [1.314, 9.602, 7.597], [6.713, 0.65, 2.085], [3.552, 1.801, 4.579], [8.594, 4.216, 4.855], [8.852, 1.959, 2.804], [3.784, 9.545, 9.108], [6.126, 2.368, 4.526], [8.492, 8.381, 7.207], [6.777, 2.64, 0.162], [10.229, 9.884, 2.338], [0.765, 3.788, 9.312], [8.274, 5.743, 7.447], [5.535, 5.144, 7.708], [3.243, 4.437, 4.709], [9.278, 0.362, 7.889], [1.627, 0.99, 1.715], [4.474, 9.853, 1.313], [6.072, 2.666, 7.126], [5.443, 10.28, 4.447], [2.022, 4.117, 1.01], [3.606, 1.876, 7.174], [1.69, 8.693, 0.303], [3.648, 6.946, 8.073], [3.026, 4.315, 7.344]], "Zr": [[7.305, 7.062, 6.372], [7.523, 0.898, 3.989], [10.32, 1.993, 9.039], [8.124, 1.416, 0.865], [5.087, 1.044, 5.916], [2.661, 2.278, 0.538]]}}, "run_times": ["melt and quench on the learned potential PET-MAD-S 1.6, 6 runs (97 to 100 atoms): 3,234 to 8,465 s each on 4 vCPUs (AMD EPYC, Intel Xeon).", "r²SCAN+rVV10 relaxation in VASP, 6 runs (97 to 100 atoms): 258 to 618 s each on 16 vCPUs (AMD EPYC, Intel Xeon).", "r²SCAN response to a field in VASP, 4 runs (97 to 100 atoms): 712 to 1,078 s each on 16 vCPUs (AMD EPYC, Intel Xeon).", "r²SCAN+rVV10 force constants in VASP, 4 runs (97 to 100 atoms): 459 to 1,037 s each on 16 vCPUs (AMD EPYC).", "r²SCAN+rVV10 elastic constants in VASP, 6 runs (97 to 100 atoms): 691 to 2,166 s each on 16 vCPUs (AMD EPYC, Intel Xeon).", "HSE06 levels in VASP, 4 runs (97 to 100 atoms): 142 to 445 s each on 16 vCPUs (AMD EPYC, Intel Xeon).", "r²SCAN optical spectrum in VASP, 4 runs (97 to 100 atoms): 429 to 649 s each on 16 vCPUs (AMD EPYC, Intel Xeon)."]}